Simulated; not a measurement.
{"formula": "LiAlSi2O6", "space_group": "C2/c", "property": "relaxed structure and ground state", "method": {"name": "r²SCAN+rVV10", "program": "dft", "in_general": "The crystal is relaxed with density functional theory in a plane-wave PAW code, using r²SCAN+rVV10, with spin. That is r²SCAN, a meta-GGA functional, with the nonlocal rVV10 term for dispersion forces. DFT starts from a learned potential's guess (PET-MAD or PET-OMat) where that lies near the starting structure, and from the starting structure too where the guess goes far. A few collinear magnetic orders are tried wherever a moment survives, and the relaxation keeps the starting symmetry unless such an order lowers it. All this is at 0 K, for perfectly ordered crystals, without zero-point energy, spin–orbit coupling or a Hubbard U."}, "values": {"volume_Å3_per_atom": 9.67, "density_g_per_cm3": 3.2, "formation_energy_eV_per_atom": -3.077, "cohesive_energy_eV_per_atom": 6.29, "band_gap_eV": 6.45, "least_direct_gap_eV": 6.55, "magnetic_order": "none"}, "structure": {"cell": {"a": 9.463, "b": 8.362, "c": 5.21, "beta": 110.32}, "sites": [["Li", "4e", 0, 0.2271, 0.25], ["Al", "4e", 0, 0.5921, 0.25], ["Si", "8f", 0.206, 0.094, 0.7417], ["O", "8f", 0.1093, 0.4166, 0.1421], ["O", "8f", 0.1354, 0.2685, 0.6995], ["O", "8f", 0.1431, 0.0155, 0.4367]], "relaxed_in": "r²SCAN+rVV10", "starting_structure": "a measured one from the Crystallography Open Database", "before_relaxation": {"space_group": "C2/c", "cell": {"a": 9.462, "b": 8.392, "c": 5.221, "beta": 110.18}, "sites": [["Li", "4e", 0, 0.2253, 0.25], ["Al", "4e", 0, 0.5933, 0.25], ["Si", "8f", 0.2059, 0.0935, 0.7441], ["O", "8f", 0.1097, 0.4177, 0.1406], ["O", "8f", 0.1353, 0.2671, 0.6995], ["O", "8f", 0.1434, 0.0133, 0.4417]]}}, "measured": ["Measured at 293 K: a = 9.462 Å, b = 8.392 Å, c = 5.221 Å and β = 110.18° (Acta Crystallographica B, 1999; COD 2003129). The relaxed volume is 0.7% smaller. In the measured cell, the relaxed fractional coordinates put every atom within 0.04 Å of its measured place."], "notes_on_the_results": {"notes": ["Relaxed LiAlSi₂O₆: space group C2/c, 20 atoms in the primitive cell, 9.67 Å³ per atom, 3.20 g/cm³", "Neighbours: Li has 6 O (2 at 2.07, 2 at 2.24 and 2 at 2.27 Å). Al has 6 O (2 at 1.82, 2 at 1.94 and 2 at 1.99 Å) [AlO₆ octahedron, angles 79 to 100°]. Si has 4 O (1 at 1.59, 2 at 1.63 and 1 at 1.64 Å) [SiO₄ tetrahedron, angles 104 to 116°]. O1 has 1 Si at 1.64 Å, 2 Al at 1.94 and 1.99 Å and 1 Li at 2.07 Å. O2 has 1 Si at 1.59 Å, 1 Al at 1.82 Å (Si–O–Al 149°) and 1 Li at 2.27 Å. O3 has 2 Si at 1.63 Å (138° apart) and 1 Li at 2.24 Å. The shortest Li–Si distance is 2.85 Å, Li–Al 3.01 Å, Al–Al 3.03 Å, Si–Si 3.04 Å and Al–Si 3.10 Å.", "Formation energy: −3.077 eV per atom, from bcc Li (space group Im-3m), fcc Al (space group Fm-3m), Si (space group Fd-3m) and O₂ molecules.", "Magnetism: no moments survive from a start with parallel spins.", "Band gap (r²SCAN+rVV10): 6.45 eV, indirect, from the zone-boundary point k = (1, 0, 0) to Γ. The least direct gap is 6.55 eV, at Γ. Here k is in the reciprocal axes of the conventional cell."]}, "run_times": {"this_calculation": ["r²SCAN+rVV10 single point, 2 runs (20 atoms): 5 s (224 k-points) and 29 s (48 k-points, spin-polarised) on 16 vCPUs.", "r²SCAN+rVV10 relaxation (20 atoms, 48 k-points, 9 steps): 34 s on 16 vCPUs (AMD EPYC).", "r²SCAN+rVV10 single point with band energies (20 atoms, 48 k-points, bands at 105 k-points): 7 s on 16 vCPUs (AMD EPYC).", "r²SCAN+rVV10 single point with band energies (20 atoms, 48 k-points, bands at 11 k-points): 14 s on 4 vCPUs (Intel Xeon).", "Together these used 21 vCPU-minutes."]}}